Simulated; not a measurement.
{"formula": "Ba2YV2F11", "space_group": "P3_2", "property": "magnetic ground state among collinear orders", "method": {"name": "r²SCAN+U (U = 1 eV on V)", "program": "dft", "known_error": "On oxides and halides with a U in our tests, it told rightly whether a magnet has a net moment or is an antiferromagnet in 158 of 184, missed measured ordered moments by 0.3 μB on average, and gave an order to 10 of 11 that really have none. Its competing phases and elements may have used any of our builds. Put on one zero, their energies agreed within 0.13 meV per atom in nine of ten, but about one magnetic run in fifty ended in another state."}, "notes": ["The moments are spins alone, and a site's is that within a sphere whose radius is about 0.4 of its atom's shortest bond.", "A label such as V1 counts that element's sites, in the structure's order.", "In our tests on five chlorides and bromides, the gap in r²SCAN with a U was up to 1.5 eV too narrow. We have tested no fluoride, whose gap may be several eV too narrow."], "caution": "Some of these results are doubtful; see the notes after them.", "structure": {"cell": {"a": 7.802, "c": 13.522}, "sites": [["Ba", "3a", 0.0085, 0.1254, 0], ["Ba", "3a", 0.5079, 0.224, 0.79], ["Y", "3a", 0.2258, 0.5594, 0.223], ["V", "3a", 0.0549, 0.4293, 0.7356], ["V", "3a", 0.3277, 0.2807, 0.5658], ["F", "3a", 0.0299, 0.4159, 0.1039], ["F", "3a", 0.0439, 0.1449, 0.5076], ["F", "3a", 0.0576, 0.4965, 0.5856], ["F", "3a", 0.0716, 0.79, 0.0371], ["F", "3a", 0.1121, 0.5102, 0.8875], ["F", "3a", 0.2362, -0.0204, 0.6122], ["F", "3a", 0.2839, 0.5991, 0.3951], ["F", "3a", 0.3249, 0.1723, 0.1117], ["F", "3a", 0.3591, 0.369, 0.9268], ["F", "3a", 0.4326, 0.3257, 0.4225], ["F", "3a", 0.6019, 0.3427, 0.6087]], "relaxed_in": "r²SCAN+U (U = 1 eV on V)", "starting_structure": "a calculated one from the Materials Project"}, "values": {"magnetic_order": "ferrimagnetic", "kind_of_order_is_decided_in_this_method": true, "net_moment_μB_per_formula_unit": 0.0, "site_moments_μB": {"V1": [2.23, -2.23], "V2": [2.21, -2.21]}, "list_of_orders": [{"order": "spins opposed in all of the V1–V2 pairs at 3.26 Å, none at 3.69 Å, none at 5.68 Å and all at 5.97 Å", "energy_meV_per_magnetic_atom": -1.7}, {"order": "spins opposed in all of the V1–V2 pairs at 3.26 Å, 1/3 at 3.69 Å, 1/3 at 5.68 Å and 1/3 at 5.97 Å", "energy_meV_per_magnetic_atom": -1.4}, {"order": "the ground state's order (spins opposed in all of the V1–V2 pairs at 3.26 Å, 1/3 at 3.69 Å, 1/3 at 5.68 Å and all at 5.97 Å)", "energy_meV_per_magnetic_atom": -1.4}, {"order": "spins opposed in all of the V1–V2 pairs at 3.26 Å, 1/3 at 3.69 Å, all at 5.68 Å and 1/3 at 5.97 Å", "energy_meV_per_magnetic_atom": -1.4}, {"order": "parallel spins", "energy_meV_per_magnetic_atom": 0}]}, "ground_state": {"method": "r²SCAN+U", "program": "dft", "energy_above_hull_meV_per_atom": 83}, "notes_on_the_results": {"notes": ["By their coarse meshes of k-points, the list's energies can be several meV off.", "The crystal's relaxation moved far from the starting structure.", "Its opposed V moments are equal, as in an antiferromagnet, and it counts as ferrimagnetic only because no symmetry relates their sites. Spins are opposed in all of the V1–V2 pairs at 3.26 Å and in 1/3 at 3.69 Å.", "No state is clearly lower than this one, of those found from 19 collinear starts. The list's distances and energies, per V, are from rougher runs with fewer k-points, on the structure relaxed from parallel spins. With the full k-points, and relaxed only where that promised a gain, this state lies 1.4 meV per V below parallel spins. Relaxing this order promised next to no gain, so its structure is the one to which the parallel start relaxed. The list leaves out further states, from −1.1 up."]}}